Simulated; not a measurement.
{"formula": "TbNi4Si", "space_group": "Cmmm", "property": "phonon-limited electrical resistivity", "method": {"name": "Harmonic phonons and their coupling to the electrons by linear response in r²SCAN, without spin–orbit coupling, and then the Boltzmann equation, whose result our own script scales to the converged plasma energy", "program": "our DFT code", "known_error": "In our tests it gave 0.35 to 1.6 times the measured resistivities of 37 compounds, and typically 0.85 times, but no crystal in those tests has 4f moments."}, "notes": ["The mesh of phonons stands for a supercell 12 Å wide. The electrons' smearing of 0.4 eV, with which the phonons were calculated, can hide a weak charge-density wave. For the sums over the Fermi surface, the phonons and their coupling were interpolated onto a much denser mesh.", "The resistivity that is given without an axis is the inverse of the conductivity's mean over directions, the mean free path is a mean too, and the plasma energy a root mean square.", "The 4f moments of Tb, which would scatter the carriers too, are left out.", "In our tests on 20 superconductors, λ in r²SCAN was typically 1.5 times the value inferred from experiment.", "The remaining notes are on the crystal's structure and ground state.", "Tb is calculated as trivalent, with its 4f electrons held in the core, so their moment and levels are left out. Its PAW file is pslibrary's, regenerated with an added f projector that was set by agreement with VASP."], "caution": "Some of these results are doubtful; see the notes after them.", "values": {"resistivity_300K_microohm_cm": 15, "resistivity_by_axis_300K_microohm_cm": {"a": 20, "b": 12, "c": 16}, "resistivity_rise_300K_percent_per_K": 0.38, "resistivity_77K_microohm_cm": 2.0, "resistivity_of_8nm_wire_along_best_of_three_axes_300K_microohm_cm": 23, "current_weighted_mean_free_path_300K_nm": 8.0, "drude_lifetime_300K_fs": 16, "electronic_thermal_conductivity_by_wiedemann_franz_300K_W_per_m_K": 47, "plasma_energy_eV": 4.5, "plasma_energy_by_axis_eV": {"a": 3.9, "b": 5.1, "c": 4.3}, "root_mean_square_fermi_speed_1e6_m_per_s": 0.42, "states_of_both_spins_at_fermi_level_per_eV_per_atom": 0.58, "electron_phonon_coupling_lambda": 0.27, "transport_electron_phonon_coupling": 0.28, "phonon_energy_below_which_half_of_the_transport_coupling_lies_meV": 20, "phonon_energy_below_which_half_of_the_resistivity_at_77K_lies_meV": 17}, "structure": {"cell": {"a": 5.024, "b": 8.106, "c": 3.917}, "sites": [["Tb", "2a", 0, 0, 0], ["Ni", "4f", 0.25, 0.25, 0.5], ["Ni", "4i", 0, 0.3412, 0], ["Si", "2c", 0.5, 0, 0.5]], "relaxed_in": "r²SCAN", "starting_structure": "a calculated one from the Materials Project"}, "ground_state": {"method": "r²SCAN", "program": "our DFT code", "energy_above_hull_meV_per_atom": 0, "magnetic_order_without_4f_moments": "none"}, "notes_on_the_results": {"notes": ["In μΩ cm, the resistivity is 1207 times the transport coupling, λ_tr, over the square of the plasma energy in eV, times 0.93 for how fully 300 K excites the phonons, and times 0.98 for the rest: the current favours the states that scatter least, and the bands change within kT of the Fermi level. The rise with temperature and the value at 77 K are by Ziman's formula, which at 77 K lay 10 to 80% above the full Boltzmann equation in our tests.", "The wire is a square one along b, the best of three directions at right angles, whose walls scatter every electron diffusely. Wires in other directions may differ: in our two tests on cubic metals, they gave up to 7% more in NiAl, and about twice as much in ReO₃.", "The mean free path isn't scaled to the converged plasma energy, and its convergence with the mesh for the Fermi surface wasn't checked. With an eighth of the points on the mesh for the Fermi surface, the resistivity comes out within 1%, and the wire's differs by under 1%. The full mesh's density of states is within 3% of the converged one. The phonons' own mesh wasn't refined. The phonons were calculated directly at none of the wavevectors that would double the primitive cell, so an instability there could be missed."]}, "run_times": {"this_property": ["Our DFT code, r²SCAN single point, 2 runs (6 atoms): 11 s (120 k-points) and 27 s (1,080 k-points) on 4 vCPUs (Intel Xeon).", "Our DFT code, r²SCAN relaxation (6 atoms, 504 k-points, 3 steps): 20 s on 4 vCPUs (Intel Xeon).", "Our DFT code, r²SCAN DFPT electron–phonon coupling with its ground state, Boltzmann resistivity and Eliashberg equations (6 atoms, 9×9×9 k-mesh, 3×3×3 q-mesh, 22×22×22 fine k- and q-mesh): 14 min on 60 vCPUs (Intel Xeon).", "Together these used 14 vCPU-hours."]}}